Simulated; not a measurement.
{"formula": "Al2GeO5", "space_group": "P-1", "property": "refractive index and optical absorption", "method": {"name": "r²SCAN by independent particles, moved to HSE06's gap, without excitons, local fields, phonons or spin–orbit coupling", "program": "dft", "known_error": "In our tests on 54 crystals with direct gaps over 1.2 eV, it missed the refractive index measured below the gap by 3% on average, while Abbe numbers were about a quarter too high, and absorption near the edge was often only half the measured."}, "notes": ["The onsets share the error of HSE06's gap. In our tests on 19 crystals other than halides to which it gave over 6 eV, HSE06 missed the measured gap, mostly an edge of absorption, by 0.65 eV on average, and was usually too narrow.", "The remaining notes are on the crystal's structure and ground state.", "The gap in r²SCAN is typically 20 to 30% too narrow, by our tests."], "structure": {"cell": {"a": 5.641, "b": 7.262, "c": 8.03, "alpha": 73.91, "beta": 89.86, "gamma": 78.86}, "sites": [["Al", "2i", 0.0446, 0.3177, 0.2971], ["Al", "2i", 0.1409, 0.9025, 0.3898], ["Al", "2i", 0.3392, 0.1078, 0.0885], ["Al", "2i", 0.4484, 0.7083, 0.6974], ["Ge", "2i", 0.2059, 0.7015, 0.066], ["Ge", "2i", 0.309, 0.2944, 0.6679], ["O", "2i", 0.048, 0.2918, 0.0597], ["O", "2i", 0.0583, 0.2833, 0.5475], ["O", "2i", 0.1367, 0.8826, 0.631], ["O", "2i", 0.1639, 0.8989, 0.159], ["O", "2i", 0.2519, 0.5117, 0.7326], ["O", "2i", 0.258, 0.4882, 0.2438], ["O", "2i", 0.3215, 0.1185, 0.3183], ["O", "2i", 0.3732, 0.1029, 0.8625], ["O", "2i", 0.4425, 0.7256, 0.4607], ["O", "2i", 0.4465, 0.7171, 0.9284]], "relaxed_in": "r²SCAN", "starting_structure": "a guess, made by putting other elements into another crystal's structure, and relaxing or resizing it with learned potentials"}, "values": {"refractive_index_at_long_wavelengths": 1.74, "electronic_permittivity": 3.01, "refractive_index_at_589_nm": 1.75, "refractive_index_at_589_nm_by_polarisation": {"nearly perpendicular to the ac plane": 1.74, "at 5° from a": 1.75, "at 6° from c": 1.76}, "birefringence_at_long_wavelengths": 0.015, "birefringence_at_589_nm": 0.015, "abbe_number": 69, "onset_of_direct_absorption_at_1_per_μm_eV": 6.17, "onset_above_band_gap_eV": 0.13, "onset_of_direct_absorption_at_10_per_μm_eV": 6.88, "direct_absorption_at_589_nm_per_μm": 0, "efficiency_of_an_ideal_solar_cell_0.5_μm_thick_by_direct_absorption_percent": 0.0}, "ground_state": {"method": "r²SCAN", "program": "dft", "energy_above_hull_meV_per_atom": 0, "magnetic_order": "none"}, "notes_on_the_results": {"notes": ["Every transition is moved up by 1.15 eV, which makes the least direct gap 6.12 eV, as in HSE06. The band gap in HSE06 is 6.04 eV, and without phonons nothing is absorbed between the two.", "The transition across r²SCAN's least direct gap, at Γ, is allowed: its Kane energy 2|p|²/m is 2.17 eV, as a mean over polarisations. Another strong transition lies only 0.10 eV higher, and isn't counted.", "Some polarisation reaches 1 per μm at 6.12 eV, and at 6.29 eV all of them do, a spread of 0.17 eV. The first polarisation lies at 39° from b and the last at 44° from a, 86° apart.", "Up to 13 eV, the mean ε₂, smoothed, has a peak of 1.6 at 8.8 eV."]}, "run_times": {"this_property": ["HSE06 single point with band energies (32 atoms, 18 k-points, bands at 1 k-point): 19 s on 16 vCPUs (AMD EPYC).", "r²SCAN single point with independent-particle optics, 2 runs (32 atoms, 60 k-points): 14 s (1 k-point for the optics, 52 empty bands) and 4.6 min (77 empty bands) on 16 vCPUs (AMD EPYC).", "Together these used 83 vCPU-minutes."]}}